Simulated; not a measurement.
{"formula": "La3YSn12", "space_group": "P4/mmm", "property": "Mössbauer parameters", "of": {"nucleus": "119Sn"}, "method": {"name": "r²SCAN", "program": "dft", "known_error": "In our tests its isomer shifts missed 27 measured ones by 0.12 mm/s on average, and its splittings were typically a quarter off, and too large for tin(II)."}, "notes": ["The parameters are for atoms at rest. Velocities are for the γ ray of 23.87 keV. The splitting has the sign of eQVzz, for the excited level's tabulated quadrupole moment Q of −132 mb (Stone, IAEA, INDC(NDS)-0833, 2021). A site's number counts its element's sites in the structure's order.", "The isomer shift is against CaSnO₃ or SnO₂, from the density at the nucleus by a straight line that is fitted to the measured shifts of 27 sites. How well it ranks similar crystals hasn't been tested.", "Spin–orbit coupling is left out, which can move the gradients at and beside Sn. In our tests it moved some heavy elements' by next to nothing, and Bi's in Bi₂Se₃ by over half.", "The remaining notes are on the crystal's structure and ground state.", "r²SCAN puts grey tin, the reference for Sn, about 0.1 eV per atom too far below white tin, the metal (against the real difference in Mehl et al., arXiv:2010.07168). So a metal's formation energy can be about 0.1 eV too high for each Sn atom, as our fit to measured intermetallics also finds, with a wide scatter. That changes its energy above the hull only where elemental Sn is a competing phase."], "values": {"sites": {"Sn1": {"isomer_shift_mm_per_s": 2.48, "quadrupole_splitting_mm_per_s": -1.42, "Vzz_1e21_V_per_m2": 17.1, "asymmetry": 0, "Vzz_axis": "along c"}, "Sn2": {"isomer_shift_mm_per_s": 2.46, "quadrupole_splitting_mm_per_s": -0.95, "Vzz_1e21_V_per_m2": 11.4, "asymmetry": 0, "Vzz_axis": "along c"}, "Sn3": {"isomer_shift_mm_per_s": 2.49, "quadrupole_splitting_mm_per_s": -1.47, "Vzz_1e21_V_per_m2": 17.7, "asymmetry": 0, "Vzz_axis": "along c"}, "Sn4": {"isomer_shift_mm_per_s": 2.47, "quadrupole_splitting_mm_per_s": -1.44, "Vzz_1e21_V_per_m2": 17.3, "asymmetry": 0.02, "Vzz_axis": "at right angles to c"}, "Sn5": {"isomer_shift_mm_per_s": 2.49, "quadrupole_splitting_mm_per_s": -1.44, "Vzz_1e21_V_per_m2": 17.4, "asymmetry": 0.03, "Vzz_axis": "at right angles to c"}}, "mean_isomer_shift_mm_per_s": 2.48}, "structure": {"cell": {"a": 4.79, "c": 18.964}, "sites": [["La", "1a", 0, 0, 0], ["La", "2g", 0, 0, 0.2525], ["Y", "1b", 0, 0, 0.5], ["Sn", "1c", 0.5, 0.5, 0], ["Sn", "1d", 0.5, 0.5, 0.5], ["Sn", "2h", 0.5, 0.5, 0.2525], ["Sn", "4i", 0, 0.5, 0.1265], ["Sn", "4i", 0, 0.5, 0.3798]], "relaxed_in": "r²SCAN", "starting_structure": "a calculated one from the Alexandria database"}, "ground_state": {"method": "r²SCAN", "program": "dft", "energy_above_hull_meV_per_atom": 20, "magnetic_order": "none"}, "notes_on_the_results": {"notes": ["By Löwdin's projections, Sn3's valence shell holds 1.53 s and 2.50 p electrons, of which the p orbital along the axis of Vzz holds 0.71 electrons, and the two across it 0.89 each on average; Sn4's valence shell holds 1.52 s and 2.50 p electrons, of which the p orbital along the axis of Vzz holds 0.71 electrons, and the two across it 0.89 each on average; Sn5's valence shell holds 1.53 s and 2.53 p electrons, of which the p orbital along the axis of Vzz holds 0.71 electrons, and the two across it 0.91 each on average. These counts move charge from anions to cations, so they compare only between sites with like neighbours, and to about 0.03 electron. In our tests an imbalance of under 0.2 electron followed the gradient poorly. In a few test crystals an s electron was worth about +3.6 mm/s of shift, and a p electron −0.4."]}, "run_times": {"this_property": ["r²SCAN single point with electric field gradients, 2 runs (16 atoms): 12 s (256 k-points) and 27 s (484 k-points) on 16 vCPUs (AMD EPYC).", "r²SCAN single point (16 atoms, 484 k-points): 33 s on 16 vCPUs (AMD EPYC).", "Together these used 19 vCPU-minutes."]}}